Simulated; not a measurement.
{"formula": "HgS", "space_group": "I-43m", "property": "band gap", "method": {"name": "HSE06, without phonons or spin–orbit coupling, but for the values that name the coupling", "program": "dft", "known_error": "In our tests on 150 semiconductors to which it gave 1 to 4 eV, HSE06 missed the measured gap by 0.3 eV on average, and was up to about 1 eV too narrow in ionic ones."}, "notes": ["The change that spin–orbit coupling makes to the gap is from HSE06 made self-consistent with it."], "caution": "The crystal's structure or ground state is in some doubt; see the notes after the results.", "structure": {"cell": {"a": 8.041}, "sites": [["Hg", "8c", 0.17, 0.17, 0.17], ["S", "8c", 0.3423, 0.3423, 0.3423]], "relaxed_in": "r²SCAN+rVV10", "starting_structure": "a calculated one from the Alexandria database"}, "values": {"band_gap_eV": 1.08, "gap_type": "indirect", "valence_top_at": "H", "conduction_bottom_at": "Γ", "least_direct_gap_eV": 1.18, "least_direct_gap_at": "Γ", "band_gap_with_spin_orbit_eV": 1.04, "least_direct_gap_with_spin_orbit_eV": 1.16}, "measured": ["Measured on HgS (α (trigonal)): band gap 2.0 eV.", "Measured on HgS (α (cinnabar, hexagonal), P3121): band gap 2.0 eV.", "Measured on HgS (P3221): band gap 2.0 eV."], "ground_state": {"method": "r²SCAN+rVV10", "program": "dft", "energy_above_hull_meV_per_atom": 194, "band_gap_eV": 0.41, "band_gap_with_spin_orbit_eV": 0.38, "magnetic_order": "none"}, "notes_on_the_results": {"notes": ["The remaining notes are on the crystal's structure and ground state.", "The crystal lies 194 meV per atom above another structure of this formula, a measured one (COD 9012082) in space group P3_221."]}, "run_times": {"this_property": ["HSE06 single point (8 atoms, 4×4×4 k-mesh): 23 s on 16 vCPUs (Intel Xeon).", "HSE06 single point with band energies (8 atoms, 3×3×3 k-mesh, bands at 1 k-point): 18 s on 16 vCPUs (Intel Xeon).", "HSE06+SOC single point with band energies (8 atoms, 3×3×3 k-mesh, bands at 1 k-point): 91 s on 16 vCPUs (Intel Xeon).", "Together these used 35 vCPU-minutes."]}}